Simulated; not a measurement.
{"formula": "Sc3Ir2CuAl3", "space_group": "P-62m", "property": "Bader charges", "method": {"name": "r²SCAN, with Bader's analysis of the density", "program": "our DFT code", "known_error": "In our tests on over 100 crystals, our DFT code's and VASP's mean charges of an element differed by 0.01 e in the median, and by about 0.3 e at most, in perchlorates, where our DFT code's match a calculation with all the electrons."}, "notes": ["A Bader charge is not an oxidation state: in a salt it's usually smaller, and in an alloy it also counts how the atoms share the space.", "Our own script averages the atoms' charges, and gives any maximum of the density on a bond between two like atoms of a non-metal or metalloid to those atoms.", "Electrons between the atoms, as in an electride, count as an atom's unless the density has a maximum there.", "The values leave out spin–orbit coupling."], "structure": {"cell": {"a": 6.892, "c": 3.662}, "sites": [["Sc", "3f", 0.4108, 0, 0], ["Ir", "2d", "1/3", "2/3", 0.5], ["Cu", "1a", 0, 0, 0], ["Al", "3g", 0.7517, 0, 0.5]], "relaxed_in": "r²SCAN", "starting_structure": "a calculated one from the Open Quantum Materials Database"}, "values": {"mean_charges_e": {"Sc": 1.59, "Ir": -2.99, "Cu": -2.74, "Al": 1.31}, "mean_basin_volumes_Å3": {"Sc": 10.6, "Ir": 31.4, "Cu": 25.9, "Al": 10.1}}, "ground_state": {"method": "r²SCAN", "program": "our DFT code", "energy_above_hull_meV_per_atom": 94, "magnetic_order": "none"}, "run_times": {"this_property": ["Our DFT code, r²SCAN single point with Bader charges (9 atoms, 686 k-points): 39 s on 4 vCPUs (Intel Xeon)."]}}